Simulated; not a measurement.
{"formula": "Au5ZnSb", "space_group": "P4/mmm", "property": "orbital make-up of the electronic states", "method": {"name": "r²SCAN, with Löwdin's projections of the states", "program": "our DFT code", "known_error": "In our tests on 61 crystals, our DFT code and VASP agreed within 0.05 eV on a centre and 1 point on a share nine times in ten, but another choice of orbitals often changes a share by 10 to 60% of itself, and typically moves a centre by 0.1 eV, or by 0.3 for an early metal's d and 0.7 for a metal's p."}, "notes": ["Our DFT code projects the states on free atoms' orbitals, made orthogonal by Löwdin's method, and our own script averages over energy, so counts and shares are approximate.", "A shell's centre is the mean energy of the middle 80% of its filled states, over all its element's atoms, and its marks are the means around their 10% and 90% points. Its count includes its share of the bonds, so a formally empty shell has one too.", "In our tests against measurement (in arXiv:1505.05245 and arXiv:2007.11150), r²SCAN put the d states of Zn and Cd 1.6 to 3.2 eV too high.", "Energies are from the Fermi level, and states are counted down to −12 eV, or −17 for Zn 3d, Sb 5s and Sb 5p. A shell may have gaps between its marks, so its centre is a mean and needn't be a level. Weight in a distant band can pull a mark far out, and the centre too.", "Densities of states are of both spins, and are converged to about 5%, except beside narrow peaks and in dips. Those at the Fermi level are averaged over about 0.1 eV, so beside a steep edge they take in its tail.", "These states are calculated without spin–orbit coupling, which would split Au 5d and Sb 5p."], "caution": "Some of these results are doubtful; see the notes after them.", "structure": {"cell": {"a": 4.035, "c": 8.278}, "sites": [["Au", "1a", 0, 0, 0], ["Au", "4i", 0, 0.5, 0.2472], ["Zn", "1c", 0.5, 0.5, 0], ["Sb", "1b", 0, 0, 0.5]], "relaxed_in": "r²SCAN", "starting_structure": "a calculated one from the Alexandria database"}, "values": {"filled_shells": {"Au 5d": {"electrons_per_atom": 9.7, "centre_eV": -4.64, "lower_mark_eV": -6.5, "upper_mark_eV": -2.9}, "Zn 3d": {"electrons_per_atom": 10.0, "centre_eV": -7.78, "lower_mark_eV": -8.0, "upper_mark_eV": -6.8}, "Sb 5s": {"electrons_per_atom": 1.9, "centre_eV": -9.29, "lower_mark_eV": -11.2, "upper_mark_eV": -2.1}, "Sb 5p": {"electrons_per_atom": 3.5, "centre_eV": -3.67, "lower_mark_eV": -6.9, "upper_mark_eV": -0.5}}, "states_at_the_fermi_level_per_eV_per_atom": 0.36, "mean_states_per_eV_per_atom_in_ranges_from_the_fermi_level": {"−1.5 to 0 eV": 0.35, "−0.3 to 0 eV": 0.38, "0 to 0.3 eV": 0.32, "0 to 1.5 eV": 0.31}, "shares_at_the_fermi_level_percent": {"Sb 5p": 26, "Au 5d": 21, "Sb 5s": 2, "the rest": 50}, "states_at_the_fermi_level_per_eV_per_atom_of_its_element": {"Au 5d": 0.11, "Zn 3d": 0.004, "Sb 5s": 0.058, "Sb 5p": 0.67}}, "ground_state": {"method": "r²SCAN", "program": "our DFT code", "energy_above_hull_meV_per_atom": 79, "magnetic_order": "none"}, "notes_on_the_results": {"notes": ["Within 1.5 eV of the Fermi level the density of states, per eV and atom and averaged over about 0.1 eV, is highest (0.43) at −0.60 eV. Within 1.5 eV of the Fermi level it is lowest (0.27) at −1.30 eV.", "The rest of the states lies in shells that aren't named, such as most elements' outer s, or in no orbital, as between the atoms. At the Fermi level it is so large that the named shells are a poor description. Most metals' empty p shells aren't projected on, so their neighbours' counts and shares take in part of that weight."]}, "run_times": {"this_property": ["Our DFT code, r²SCAN single point with density of states (7 atoms, 405 k-points, 2,048-point k-mesh for the density of states): 38 s on 4 vCPUs (AMD EPYC)."]}}